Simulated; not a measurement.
{"step": "Mo((CH3)3CN)2(N(CH3)2)2* + H* → Mo((CH3)3CN)2(N(CH3)2)* + HN(CH3)2*", "covered_by": "H*, 16 in the cell, or 9.1 a nm²", "face": "Mo(110)", "about": "Part of a network of reactions for the thermal atomic layer deposition of Mo on itself. The slab was cut from the crystal at rev-vdW-DF2's lattice (a = 3.149 Å), and is 6.7 Å thick, with its lowest 50% of atoms held. In rev-vdW-DF2's tests of this slab with Cl, CO and an adatom, a finer k-mesh than the energies' moved an energy of adsorption by up to 0.03 eV (1.5%), a wider cell (where the site was the same) by 0.02 eV (0.8%), and more held layers by 0.02 eV (0.9%), where the percentages are of those energies' mean size. ", "method": "Plane-wave PAW DFT in our DFT code. rev-vdW-DF2 made the structures and vibrations, from starts that learned potentials proposed, and r²SCAN+rVV10, optB88-vdW and RPBE are single points on those structures. optB88-vdW is close kin to rev-vdW-DF2, so their agreement shows little. RPBE has no dispersion, so it binds large fragments too weakly, to the slab and to each other. A star marks what is adsorbed. Energies are electronic, with no zero-point energy unless they say so. PET-MAD ran with D3 dispersion. The slab is Mo100, with its lowest 50 atoms held, in a cell of 1.75 nm² by 25 Å, with a dipole correction. Its k-mesh is 2×2 shifted for structures and 3×3 for energies, which are extrapolated from a Gaussian smearing of 0.2 eV. Each energy had a search for lower electronic states. rev-vdW-DF2's also tested for a magnet, and the other methods have spin only where it found one. In a bond or a structure the slab's atoms are marked (s) and the layer's (l), and z is from the slab's highest atom under the layer alone. Atoms count as bonded within 1.22 times the sum of their covalent radii plus 0.1 Å, and hollows of different stacking aren't told apart. Wavenumbers are with the slab held still, so by the reduced mass the stretch of a bond to one of its atoms is too low, by up to about half where that atom is much the lighter. The layer is held still too, so the stretch of a heavy atom's bond to one of its light atoms can be several times too low. The layer's copies are spectators, and whatever the equation names is added to them. Every structure has that same count, which stay whole on the slab but are arranged anew, and its energy is taken against the layer alone, as its own search arranged it, which needn't be the lowest way. What is added can squeeze the spectators into the rest of a small cell, which can cost more than on a wide face at this coverage. Only a metal atom that is added, bare or in a complex, may bond to spectators, and not if one of its ligands is their like. Any other bond to one counts as another species, and so as another step. Whether such a layer would form, or last at a process's temperature, isn't tested here. Each reactant and product is at its lowest found, in a cell of its own with the whole layer. But Mo((CH3)3CN)2(N(CH3)2)2* was sought by landing the free molecule, so a lower form may lie behind a barrier. A path may pass through such a form, and the values still count from the given one.", "the_layer_alone_in_rev-vdW-DF2": {"copies_by_their_bonds": {"H to 3 Mo": 16}}, "search": "The learned potential PET-MAD began 18 scans and 40 guesses with the bonds half made, tried tops in 32 further arrangements of the spectators, and refined the lowest. DFT tried 1 of its lowest paths, and a lower one may exist. Moves between sites, of the spectators too, are taken to be faster than the step.", "known_errors": ["Against 15 barriers of small molecules on Ru, Rh, Ir and NiAl, derived from measurements (three are those of functionals that match molecular beams, one of them RPBE), the mean absolute error was 0.41 eV (46% of the mean size) in rev-vdW-DF2, 0.50 (55%) in r²SCAN+rVV10, 0.35 (39%) in optB88-vdW and 0.16 (18%) in RPBE. On average rev-vdW-DF2 put the 7 from the gas 0.56 eV (77%) too low, the 5 splittings on the surface 0.29 eV (31%) too low and the 3 recombinations 0.28 eV (22%) too high. In rev-vdW-DF2, 29 differences between them of over 0.2 eV (0.87 on average) were 58% off, and 86% had the right sign. So rev-vdW-DF2 missed our pass mark (0.2 eV and 25%, with differences under 50% off and 85% right in sign). RPBE met it. Trends between faces are barely tested. No measured case had a halogen, a precursor or a large ligand, or was on Mo or a silicide.", "In all 26 whole reactions that were checked against tabulated enthalpies (of metal halides, carbonyls and RuO₄), all four methods put the way from the gaseous precursor to the film too far uphill, by a mean 1.6 to 1.9 eV a molecule (47% to 57% of the mean size). Their spread doesn't show this error, and how it's shared among the steps is unknown.", "That check is of clean faces. Among spectators only two values were checked, water's binding among O on Ru and CO's barrier to burning among O on Rh (with 0.44 of a layer, against the measured 0.5), and the mean absolute error was 0.18 eV (20% of the mean size) in rev-vdW-DF2, 0.33 (37%) in r²SCAN+rVV10, 0.18 (21%) in optB88-vdW and 0.27 (30%) in RPBE. These are too few for a pass.", "A lower arrangement may exist. A fragment that is no step's reactant has seldom had such a start.", "Of 161 random states and tops on covered faces, a search twice as long from another seed found one lower by over 0.1 eV for 29 (18%), by 1.12 eV at most, and only a higher one for 25. It found one for 1 of the 2 that had none.", "In 14 random cases with no spin in the narrower cells, VASP's r²SCAN+rVV10 gave the saddles' heights over their two ends within 0.008 eV of this program's on average (1.0% of their mean size), and 0.04 eV at worst."], "outcome": "The top is a saddle that was converged on DFT's forces, with a negative curvature along its mode. DFT relaxations from its two sides gave the structures before and after it. Those could stop at 0.05 eV/Å, so either may be a shelf and no true minimum. It's the highest point of a path of several stages, not all of which DFT followed.", "top_above_the_reactants_eV": {"covered": {"rev-vdW-DF2": 1.4, "r²SCAN+rVV10": 1.52, "optB88-vdW": 1.4, "RPBE": 1.27, "range": "0.25 eV, 18% of their mean size (0.12 eV without RPBE)"}}, "rates": {"about": "By transition-state theory, at kT/h over the highest in free energy of the top and the two sides, with no tunnelling, diffusion or count of equivalent paths. Where two fragments meet, a constant is per site, and is to be multiplied by both coverages. The adsorbate's atoms vibrate harmonically on a rigid slab, with imaginary modes and those under 50 cm⁻¹ raised to that, which understates the entropy of what is loosely bound. They leave out the layer's own vibrations and the entropy of its arrangements. The products apart have no energy here, so no rise to them is counted.", "°C": [200, 300, 400], "forward": {"rev-vdW-DF2_zero_point_change_to_the_top_eV": -0.02, "rev-vdW-DF2_prefactor_over_the_top_at_300_°C_per_s": "2.3e+13", "log10_rate_constant_per_s": {"rev-vdW-DF2": [-1.4, 1.3, 3.1], "r²SCAN+rVV10": [-2.7, 0.2, 2.2], "optB88-vdW": [-1.3, 1.3, 3.2], "RPBE": [0.0, 2.4, 4.1], "range": [2.7, 2.2, 1.9], "range_without_RPBE": [1.4, 1.1, 1.0]}}}, "in_rev-vdW-DF2": {"apart": {"Mo((CH3)3CN)2(N(CH3)2)2*": "Mo to 4 Mo; N to 1 Mo (×4)", "H*": "H to 3 Mo"}, "along_the_path": {"before": {"eV_against_the_top_on_the_structures_mesh": -0.84, "parting_Mo1–N43_Å": 2.15, "forming_N43–H48_Å": 2.18, "bonded": "Mo to 4 Mo; N to 1 Mo (×4); H to 3 Mo"}, "top": {"eV_against_the_top_on_the_structures_mesh": 0.0, "parting_Mo1–N43_Å": 2.27, "forming_N43–H48_Å": 1.36, "bonded": "Mo to 4 Mo; N to 1 Mo (×4); H to 1 Mo"}, "after": {"eV_against_the_top_on_the_structures_mesh": -0.55, "parting_Mo1–N43_Å": 2.46, "forming_N43–H48_Å": 1.04, "bonded": "Mo to 4 Mo; N to 1 Mo (×3)"}}, "at_the_top": {"bonds_to_the_slab_Å": {"Mo1–Mo(s)": [2.68, 2.7, 2.78, 2.82], "N15–Mo(s)": [1.96], "N29–Mo(s)": [1.96], "N34–Mo(s)": [2.2], "N43–Mo(s)": [2.53], "H48–Mo(s)": [1.93]}, "own_bonds_Å": {"C2–C6": 1.54, "C6–C7": 1.54, "C6–C11": 1.55, "Mo1–N15": 2.09, "C6–N15": 1.5, "C16–C20": 1.54, "C20–C21": 1.54, "C20–C25": 1.54, "Mo1–N29": 2.08, "C20–N29": 1.49, "Mo1–N34": 2.19, "C30–N34": 1.46, "N34–C35": 1.46, "Mo1–N43": 2.27, "C39–N43": 1.47, "N43–C44": 1.47}, "bader_charge_e": -1.35, "bader_charges_e": {"Mo1": 1.15, "C2": 0.02, "C6": 0.34, "C7": 0.01, "C11": 0.02, "N15": -1.11, "C16": 0.01, "C20": 0.34, "C21": 0.02, "C25": 0.01, "N29": -1.11, "C30": 0.28, "N34": -1.1, "C35": 0.27, "C39": 0.3, "N43": -1.02, "C44": 0.29}, "work_function_eV": {"the_layer_alone": 4.84, "with_it": 3.56}, "wavenumbers_cm-1": "1173i 69 76 78 85 94 102 114 122 129 137 158 172 178 184 186 192 197 206 217 220 222 226 232 247 256 268 270 271 272 286 299 331 339 348 354 376 383 410 413 416 436 493 497 507 508 523 537 539 555 763 768 781 880 882 885 885 895 897 910 911 918 945 991 993 998 1001 1005 1013 1054 1073 1101 1111 1125 1128 1134 1138 1165 1169 1171 1184 1186 1191 1325 1326 1330 1333 1356 1358 1361 1375 1380 1396 1399 1406 1406 1409 1411 1414 1419 1419 1423 1423 1431 1433 1435 1438 1444 1451 1456 1468 1472 1475 1481 2772 2823 2866 2881 2890 2901 2907 2917 2920 2924 2928 2935 2938 2971 2972 2983 2984 2991 2993 2997 2999 3000 3001 3002 3005 3013 3063 3068 3073 3080", "to_the_nearest_spectators_Å": ["H4–H(l) 2.17", "H18–H(l) 2.21", "H41–H(l) 2.23"], "structure_Å": "Mo1 0.00 0.00 2.15; C2 -2.37 3.37 3.52; H3 -2.97 3.73 4.37; H4 -2.87 3.72 2.60; H5 -1.39 3.84 3.59; C6 -2.32 1.82 3.56; C7 -1.54 1.38 4.80; H8 -1.51 0.28 4.89; H9 -2.02 1.76 5.72; H10 -0.51 1.75 4.78; C11 -3.80 1.38 3.68; H12 -3.92 0.35 4.03; H13 -4.32 1.49 2.72; H14 -4.31 2.03 4.41; N15 -1.67 1.25 2.34; C16 3.92 -1.21 3.54; H17 4.07 -0.13 3.65; H18 4.41 -1.54 2.61; H19 4.44 -1.71 4.37; C20 2.44 -1.63 3.54; C21 2.47 -3.17 3.64; H22 1.50 -3.63 3.82; H23 3.13 -3.47 4.47; H24 2.90 -3.60 2.72; C25 1.75 -1.04 4.78; H26 2.25 -1.36 5.70; H27 0.70 -1.35 4.85; H28 1.78 0.06 4.76; N29 1.71 -1.18 2.32; C30 0.78 3.07 2.61; H31 0.66 3.12 3.71; H32 -0.22 3.28 2.17; H33 1.49 3.88 2.34; N34 1.27 1.78 2.16; C35 2.65 1.71 2.63; H36 2.72 1.73 3.74; H37 3.23 2.59 2.27; H38 3.13 0.79 2.28; C39 -0.77 -3.00 3.04; H40 0.13 -3.29 2.48; H41 -1.49 -3.83 3.02; H42 -0.50 -2.80 4.09; N43 -1.36 -1.80 2.43; C44 -2.67 -1.58 3.06; H45 -2.55 -1.30 4.12; H46 -3.21 -0.79 2.53; H47 -3.28 -2.51 3.01; H48 -1.90 -2.33 1.30; Mo(s) -1.74 1.26 0.38; Mo(s) -0.92 -1.30 -0.01; Mo(s) 0.96 1.36 0.03; Mo(s) 1.78 -1.25 0.36; H(l) -4.13 2.94 1.02; H(l) 5.83 -2.15 1.03; H(l) -1.47 -4.77 1.00"}}, "notes": ["Some of the clean face's values are from a cell of another width.", "The clean face's top is no saddle."], "doubts": ["Some of these results are doubtful; see the notes after them."], "notes_on_the_results": {"doubts": ["Past the top the new bond has formed, but the products are still joined. DFT didn't follow the rest of the way, so the barrier may be too low."]}, "run_times": ["a search for a fragment's layers with the learned potential PET-MAD (142 atoms): 2,122 s on 16 vCPUs (AMD EPYC).", "anneals by molecular dynamics, and relaxations with a learned potential, and not DFT (116 atoms): 119 s on one shared H100.", "relaxations with a learned potential, and not DFT (116 atoms): 2 s on one shared H100.", "rev-vdW-DF2 relaxation of a slab in our DFT code, 4 runs (116 atoms): 77 to 88 s each on 16 vCPUs (AMD EPYC).", "rev-vdW-DF2 single point on a slab in our DFT code, with a search for lower electronic states, 2 runs (116 atoms): 43 to 385 s each on 16 vCPUs (AMD EPYC).", "a search for a fragment's poses with the learned potential PET-MAD (147 atoms): 1,526 s on 16 vCPUs (AMD EPYC).", "a search for a step's saddles with the learned potential PET-MAD, 2 runs (148 to 164 atoms): 3,178 to 4,543 s each on 16 vCPUs (AMD EPYC).", "a search for a fragment's poses among spectators with the learned potential PET-MAD (163 atoms): 1,342 s on 16 vCPUs (AMD EPYC).", "rev-vdW-DF2 search for a saddle and its ends in our DFT code, with the learned potential PET-MAD choosing the steps (164 atoms): 1,397 s on 16 vCPUs (AMD EPYC).", "a run of our DFT code that needed more memory, 2 runs (116 to 164 atoms): 273 to 374 s each on 16 vCPUs (AMD EPYC).", "rev-vdW-DF2 single point on a slab in our DFT code, with a search for lower electronic states, 2 runs (116 to 164 atoms): 253 to 278 s each on 32 vCPUs (AMD EPYC).", "r²SCAN+rVV10 single point on a slab in our DFT code, with a search for lower electronic states, 2 runs (116 to 164 atoms): 295 to 402 s each on 16 vCPUs (AMD EPYC).", "optB88-vdW single point on a slab in our DFT code, with a search for lower electronic states, 2 runs (116 to 164 atoms): 85 to 103 s each on 16 vCPUs (AMD EPYC).", "RPBE single point on a slab in our DFT code, with a search for lower electronic states, 2 runs (116 to 164 atoms): 61 to 94 s each on 16 vCPUs (AMD EPYC).", "rev-vdW-DF2 force constants of an adsorbate by finite differences in our DFT code, 8 runs (164 atoms): 1,218 to 1,491 s each on 16 vCPUs (AMD EPYC)."]}